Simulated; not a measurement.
{"formula": "Ta3Mo13", "space_group": "Amm2", "property": "orbital make-up of the electronic states", "method": {"name": "r²SCAN, with Löwdin's projections of the states", "program": "our DFT code", "known_error": "In our tests on 61 crystals, our DFT code and VASP agreed within 0.05 eV on a centre and 1 point on a share nine times in ten, but another choice of orbitals often changes a share by 10 to 60% of itself, and typically moves a centre by 0.1 eV, or by 0.3 for an early metal's d and 0.7 for a metal's p."}, "notes": ["Our DFT code projects the states on free atoms' orbitals, made orthogonal by Löwdin's method, and our own script averages over energy, so counts and shares are approximate.", "A shell's centre is the mean energy of the middle 80% of its filled states, over all its element's atoms, and its marks are the means around their 10% and 90% points. Its count includes its share of the bonds, so a formally empty shell has one too.", "Energies are from the Fermi level, and states are counted down to −17 eV. A shell may have gaps between its marks, so its centre is a mean and needn't be a level. Weight in a distant band can pull a mark far out, and the centre too.", "Densities of states are of both spins, and are converged to about 5%, except beside narrow peaks and in dips. Those at the Fermi level are averaged over about 0.1 eV, so beside a steep edge they take in its tail.", "The rest of the states lies in shells that aren't named, such as most elements' outer s, or in no orbital, as between the atoms. Most metals' empty p shells aren't projected on, so their neighbours' counts and shares take in part of that weight.", "These states are calculated without spin–orbit coupling, which would split Ta 5d."], "structure": {"cell": {"a": 6.354, "b": 8.971, "c": 8.997}, "sites": [["Ta", "2a", 0, 0, 0], ["Ta", "4c", 0.2519, 0, 0.2568], ["Mo", "2a", 0, 0, 0.508], ["Mo", "2b", 0.5, 0, 0.0025], ["Mo", "2b", 0.5, 0, 0.5082], ["Mo", "4c", 0.2516, 0, 0.7527], ["Mo", "4d", 0, 0.2478, 0.7547], ["Mo", "4e", 0.5, 0.2471, 0.755], ["Mo", "8f", 0.2514, 0.2489, 0.5046]], "relaxed_in": "r²SCAN", "starting_structure": "a calculated one from the Alexandria database"}, "values": {"filled_shells": {"Ta 5d": {"electrons_per_atom": 3.9, "centre_eV": -2.5, "lower_mark_eV": -4.5, "upper_mark_eV": -0.8}, "Mo 4d": {"electrons_per_atom": 5.2, "centre_eV": -2.71, "lower_mark_eV": -4.5, "upper_mark_eV": -1.0}}, "states_at_the_fermi_level_per_eV_per_atom": 0.48, "mean_states_per_eV_per_atom_in_ranges_from_the_fermi_level": {"−1.5 to 0 eV": 0.84, "−0.3 to 0 eV": 0.44, "0 to 0.3 eV": 0.48, "0 to 1.5 eV": 0.74}, "shares_at_the_fermi_level_percent": {"Mo 4d": 69, "Ta 5d": 14, "the rest": 17}, "states_at_the_fermi_level_per_eV_per_atom_of_its_element": {"Ta 5d": 0.37, "Mo 4d": 0.41}}, "ground_state": {"method": "r²SCAN", "program": "our DFT code", "energy_above_hull_meV_per_atom": 18, "magnetic_order": "none"}, "notes_on_the_results": {"notes": ["Within 1.5 eV of the Fermi level the density of states, per eV and atom and averaged over about 0.1 eV, is highest (1.78) at the lower end of that range. Within 1.5 eV of the Fermi level it is lowest (0.41) at −0.20 eV.", "The remaining notes are on the crystal's structure and ground state.", "Another structure of this formula, one from Alexandria in space group Amm2 too but with its atoms arranged differently, lies 8 meV per atom below the crystal."]}, "run_times": {"this_property": ["Our DFT code, r²SCAN single point with density of states (16 atoms, 6×6×6 k-mesh, 11×11×11 k-mesh for the density of states): 54 s on 16 vCPUs (AMD EPYC)."]}}